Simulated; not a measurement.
{"material": "Ag(111) on MgTiO₃(0001) (ilmenite structure)", "family": "metal films on oxides and halides", "design": {"metal": "Ag(111)", "substrate": "MgTiO3(0001)"}, "interface": "Ag(111) on MgTiO₃(0001) (ilmenite structure)", "metal_structure": "fcc", "model": "A clean film on a clean face, at 0 K. It is strained to a common cell with at least six of its atoms to a layer, and never to a smaller one or a multiple of that, even where the two lattices match, so it usually meets the face at many different sites. The work of adhesion is the work to part them, or twice the metal's surface energy if that is less. The contact angle follows from it by the Young–Dupré equation.", "method": "r²SCAN+rVV10 with PAW at 450 eV, in the DFT code. The learned potential PET-MAD searched for the face's reconstruction and the film's placing, and DFT relaxed the lowest that it found, with the ceramic's lower half held and the film's outer layers rigid. There is no dipole correction. Each material's crystal and surface energy, and an insulator's band edges, were calculated once beforehand, and aren't among this design's timed runs.", "check_against_measurements": {"summary": "The work of adhesion was compared with published wetting, mostly read at second hand (Harding 1970, Ogino 1973, Li 1992, Gladkikh 2015, and others). Nearly all is of liquid drops, whose works were divided by 0.78, the median ratio of the liquids' measured tensions to the calculated surface energies. On 46 pairs, changes were 0.73 J/m² off, against 0.84 for predicting none, but changes of substrate alone were no better than predicting none, and Fe, Co and Ni on silica came out about 1 J/m² too low. So the least change is supported only for a change of metal. A single contact angle, fitted to all pairs, does better, at 0.60. Pairs that reacted in the laboratory were left out, though some are allowed here, such as Ti on MgO. The angle was not scored, and the height and the barrier are unchecked. Three pairs that were found later, on Y₂O₃ and BaTiO₃, were missed by 0.4 to 0.6 J/m², and leave those figures nearly as they are. Only 16 of the listed crystals were compared, so the rest are unchecked, as are films of Sb, Bi and compounds.", "properties": {"work of adhesion": {"bar": "missed, with an error in a change of 0.73 J/m² where at most 0.45 was allowed, and 73% of signs right where 80% were needed", "least_change_taken_as_resolved": "0.8 J/m²"}}, "failed": {"a work of adhesion's change between two substrates": "an error in a change of 0.68 J/m², against a bar of 0.45 and 0.60 for predicting no change"}}, "known_limit": "The work to part is the strained film's, while the metal's surface energy is the unstrained one. The contact angle, the cap on the work of adhesion and any interface energy therefore mix the two, and may be biased where the strain changes the film's area by over 5%, as it does in this cell. The size of that bias wasn't calculated.", "warnings": ["There is no Hubbard U, and no spin unless the metal is a magnet, so electrons that pass to the oxide's cations are poorly described."], "work_of_adhesion_J_per_m2": 0.72, "work_to_part_J_per_m2": 0.72, "work_to_part_before_sides_relax_J_per_m2": 0.81, "work_to_part_by_PET_MAD_J_per_m2": 0.41, "given_back_as_sides_relax_J_per_m2": {"film": 0.06, "ceramic": 0.03}, "contact_angle_degrees": 115, "metal_surface_energy_J_per_m2": 1.24, "ceramic_surface_energy_mean_of_both_faces_J_per_m2": 1.4, "first_layer_above_highest_ceramic_atom_angstrom": 2.43, "first_layer_to_nearest_ceramic_atom": {"Ag–Mg": {"least_angstrom": 2.71, "mean_angstrom": 3.09, "film_atoms": 13, "film_atoms_near_the_least": 7, "near_means_within_angstrom": 0.35}, "Ag–O": {"least_angstrom": 2.7, "mean_angstrom": 3.05, "film_atoms": 13, "film_atoms_near_the_least": 7, "near_means_within_angstrom": 0.35}, "Ag–Ti": {"least_angstrom": 3.75, "mean_angstrom": 4.14, "film_atoms": 13, "film_atoms_near_the_least": 7, "near_means_within_angstrom": 0.35}}, "in_the_top_angstrom_of_a_cell_of_the_bare_face": "1 Mg and 3 O", "area_angstrom2": 88.1, "film_principal_strains": [-0.0292, -0.0292], "angle_as_laid_between_film_shortest_in_plane_bond_and_face_shortest_repeat_degrees": 13.9, "k_mesh": [3, 3, 1], "electron_barrier_with_HSE06_edges_eV": 2.48, "ceramic_HSE06_gap_on_its_mesh_eV": 5.34, "barrier_range_over_the_middle_atoms_eV": 0.14, "barrier_definition": "The bulk's HSE06 conduction edge, lined up on the electrostatic potential at the slab's middle atoms, less the slab's r²SCAN+rVV10 Fermi level. The range is the span of those atoms' line-ups. That span is between single sites of a thin, relaxed slab, and isn't the mean's error. In 173 test designs the innermost atoms alone moved the mean by at most about 0.25 eV.", "bulk_HSE06_and_r2SCAN_edges_seconds_on_16_CPUs": 20, "crystals": ["MgTiO₃ is indexed in R-3, with a = 5.043 Å, c = 13.833 Å, as DFT relaxed it. It started from the Crystallography Open Database's entry 9003758, which PET-MAD relaxed first."], "structure_relaxed_by_PET_MAD": {"cell_angstrom": [[10.087, 0.0, 0.0], [5.043, 8.735, 0.0], [0.0, 0.0, 28.452]], "elements": ["Mg", "Mg", "Mg", "Mg", "O", "O", "O", "O", "O", "O", "O", "O", "O", "O", "O", "O", "Ti", "Ti", "Ti", "Ti", "Ti", "Ti", "Ti", "Ti", "O", "O", "O", "O", "O", "O", "O", "O", "O", "O", "O", "O", "Mg", "Mg", "Mg", "Mg", "Mg", "Mg", "Mg", "Mg", "O", "O", "O", "O", "O", "O", "O", "O", "O", "O", "O", "O", "Ti", "Ti", "Ti", "Ti", "Ti", "Ti", "Ti", "Ti", "O", "O", "O", "O", "O", "O", "O", "O", "O", "O", "O", "O", "Mg", "Mg", "Mg", "Mg", "Ag", "Ag", "Ag", "Ag", "Ag", "Ag", "Ag", "Ag", "Ag", "Ag", "Ag", "Ag", "Ag", "Ag", "Ag", "Ag", "Ag", "Ag", "Ag", "Ag", "Ag", "Ag", "Ag", "Ag", "Ag", "Ag", "Ag", "Ag", "Ag", "Ag", "Ag", "Ag", "Ag", "Ag", "Ag", "Ag", "Ag", "Ag", "Ag", "Ag", "Ag", "Ag", "Ag", "Ag", "Ag", "Ag", "Ag", "Ag", "Ag", "Ag", "Ag", "Ag"], "positions_angstrom": [[2.519, 1.453, 5.5], [5.041, 5.821, 5.5], [7.562, 1.453, 5.5], [10.084, 5.821, 5.5], [3.491, 3.042, 5.79], [6.013, 7.41, 5.79], [8.534, 3.042, 5.79], [11.056, 7.41, 5.79], [5.7, 1.501, 5.789], [8.222, 5.868, 5.789], [10.744, 1.501, 5.789], [13.265, 5.868, 5.789], [5.932, 4.185, 5.789], [8.453, 8.552, 5.789], [10.975, 4.185, 5.789], [13.497, 8.552, 5.789], [15.128, 8.733, 6.62], [12.606, 4.366, 6.62], [10.085, 8.733, 6.62], [7.563, 4.366, 6.62], [5.042, 2.91, 7.114], [7.563, 7.278, 7.114], [10.085, 2.91, 7.114], [12.607, 7.278, 7.114], [4.088, 4.294, 7.987], [6.609, 8.661, 7.987], [9.131, 4.294, 7.987], [11.653, 8.661, 7.987], [4.322, 1.392, 7.987], [6.844, 5.76, 7.987], [9.365, 1.392, 7.987], [11.887, 5.76, 7.987], [6.716, 3.046, 7.987], [9.238, 7.413, 7.987], [11.76, 3.046, 7.987], [14.281, 7.413, 7.987], [2.522, 1.456, 8.915], [5.043, 5.824, 8.915], [7.565, 1.456, 8.915], [10.086, 5.824, 8.915], [-0.002, -0.0, 9.49], [2.519, 4.368, 9.487], [5.043, -0.001, 9.487], [7.564, 4.368, 9.487], [0.958, 1.54, 10.422], [3.483, 5.908, 10.416], [6.002, 1.536, 10.417], [8.524, 5.904, 10.423], [3.229, 0.059, 10.418], [5.755, 4.43, 10.421], [8.27, 0.06, 10.421], [10.794, 4.424, 10.424], [3.37, 2.766, 10.419], [5.899, 7.132, 10.422], [8.417, 2.765, 10.423], [10.939, 7.13, 10.418], [5.043, 2.909, 11.293], [7.568, 7.281, 11.296], [10.082, 2.91, 11.3], [12.607, 7.273, 11.294], [2.521, 1.457, 11.786], [5.044, 5.822, 11.787], [7.562, 1.448, 11.788], [10.087, 5.821, 11.79], [6.595, 2.78, 12.622], [9.124, 7.154, 12.627], [11.637, 2.776, 12.646], [14.166, 7.152, 12.626], [4.369, 4.322, 12.619], [6.9, 8.69, 12.626], [9.415, 4.322, 12.633], [11.937, 8.682, 12.636], [4.155, 1.625, 12.617], [6.676, 5.995, 12.642], [9.193, 1.617, 12.632], [11.724, 5.986, 12.621], [15.137, 8.729, 13.134], [12.608, 4.363, 13.121], [10.079, 8.737, 13.121], [7.561, 4.358, 13.109], [17.941, 9.272, 15.616], [15.234, 8.614, 15.892], [12.511, 7.954, 15.491], [19.882, 7.271, 15.737], [17.16, 6.59, 15.512], [18.739, 11.982, 15.735], [16.028, 11.306, 15.526], [13.313, 10.631, 15.617], [20.656, 9.958, 15.779], [14.448, 5.94, 15.612], [16.792, 13.998, 15.781], [24.162, 13.315, 15.721], [21.448, 12.636, 15.766], [19.499, 8.836, 18.175], [16.808, 8.148, 18.168], [14.052, 7.476, 18.165], [11.356, 6.827, 18.154], [18.723, 6.139, 18.14], [20.281, 11.521, 18.197], [17.554, 10.839, 18.11], [14.852, 10.197, 18.173], [22.24, 9.498, 18.118], [21.054, 14.227, 18.12], [18.349, 13.535, 18.174], [15.627, 12.859, 18.15], [22.996, 12.185, 18.165], [21.06, 8.378, 20.599], [18.344, 7.706, 20.599], [15.629, 7.034, 20.599], [12.913, 6.362, 20.599], [10.197, 5.69, 20.599], [21.836, 11.066, 20.599], [19.12, 10.394, 20.599], [16.404, 9.722, 20.599], [13.689, 9.05, 20.599], [22.612, 13.754, 20.599], [19.896, 13.082, 20.599], [17.18, 12.41, 20.599], [14.465, 11.738, 20.599], [17.956, 9.274, 22.952], [15.241, 8.602, 22.952], [12.525, 7.93, 22.952], [19.896, 7.258, 22.952], [17.18, 6.586, 22.952], [18.732, 11.962, 22.952], [16.017, 11.29, 22.952], [13.301, 10.618, 22.952], [20.672, 9.946, 22.952], [14.465, 5.914, 22.952], [16.792, 13.978, 22.952], [24.163, 13.306, 22.952], [21.448, 12.634, 22.952]]}, "structure_relaxed_by_DFT": {"cell_angstrom": [[10.087, 0.0, 0.0], [5.043, 8.735, 0.0], [0.0, 0.0, 28.452]], "elements": ["Mg", "Mg", "Mg", "Mg", "O", "O", "O", "O", "O", "O", "O", "O", "O", "O", "O", "O", "Ti", "Ti", "Ti", "Ti", "Ti", "Ti", "Ti", "Ti", "O", "O", "O", "O", "O", "O", "O", "O", "O", "O", "O", "O", "Mg", "Mg", "Mg", "Mg", "Mg", "Mg", "Mg", "Mg", "O", "O", "O", "O", "O", "O", "O", "O", "O", "O", "O", "O", "Ti", "Ti", "Ti", "Ti", "Ti", "Ti", "Ti", "Ti", "O", "O", "O", "O", "O", "O", "O", "O", "O", "O", "O", "O", "Mg", "Mg", "Mg", "Mg", "Ag", "Ag", "Ag", "Ag", "Ag", "Ag", "Ag", "Ag", "Ag", "Ag", "Ag", "Ag", "Ag", "Ag", "Ag", "Ag", "Ag", "Ag", "Ag", "Ag", "Ag", "Ag", "Ag", "Ag", "Ag", "Ag", "Ag", "Ag", "Ag", "Ag", "Ag", "Ag", "Ag", "Ag", "Ag", "Ag", "Ag", "Ag", "Ag", "Ag", "Ag", "Ag", "Ag", "Ag", "Ag", "Ag", "Ag", "Ag", "Ag", "Ag", "Ag", "Ag"], "positions_angstrom": [[2.519, 1.453, 5.5], [5.041, 5.821, 5.5], [7.562, 1.453, 5.5], [10.084, 5.821, 5.5], [3.491, 3.042, 5.79], [6.013, 7.41, 5.79], [8.534, 3.042, 5.79], [11.056, 7.41, 5.79], [5.7, 1.501, 5.789], [8.222, 5.868, 5.789], [10.744, 1.501, 5.789], [13.265, 5.868, 5.789], [5.932, 4.185, 5.789], [8.453, 8.552, 5.789], [10.975, 4.185, 5.789], [13.497, 8.552, 5.789], [15.128, 8.733, 6.62], [12.606, 4.366, 6.62], [10.085, 8.733, 6.62], [7.563, 4.366, 6.62], [5.042, 2.91, 7.114], [7.563, 7.278, 7.114], [10.085, 2.91, 7.114], [12.607, 7.278, 7.114], [4.088, 4.294, 7.987], [6.609, 8.661, 7.987], [9.131, 4.294, 7.987], [11.653, 8.661, 7.987], [4.322, 1.392, 7.987], [6.844, 5.76, 7.987], [9.365, 1.392, 7.987], [11.887, 5.76, 7.987], [6.716, 3.046, 7.987], [9.238, 7.413, 7.987], [11.76, 3.046, 7.987], [14.281, 7.413, 7.987], [2.522, 1.456, 8.915], [5.043, 5.824, 8.915], [7.565, 1.456, 8.915], [10.086, 5.824, 8.915], [-0.001, -0.002, 9.479], [2.519, 4.367, 9.477], [5.043, -0.004, 9.476], [7.566, 4.369, 9.476], [0.95, 1.536, 10.432], [3.485, 5.905, 10.415], [5.998, 1.528, 10.421], [8.521, 5.905, 10.426], [3.23, 0.063, 10.417], [5.762, 4.432, 10.423], [8.276, 0.058, 10.428], [10.795, 4.422, 10.423], [3.364, 2.773, 10.421], [5.901, 7.14, 10.43], [8.413, 2.767, 10.42], [10.941, 7.135, 10.42], [5.041, 2.911, 11.298], [7.575, 7.288, 11.304], [10.073, 2.915, 11.303], [12.611, 7.264, 11.298], [2.517, 1.464, 11.781], [5.051, 5.823, 11.782], [7.555, 1.445, 11.78], [10.089, 5.823, 11.785], [6.589, 2.776, 12.612], [9.13, 7.156, 12.624], [11.624, 2.771, 12.659], [14.165, 7.143, 12.627], [4.379, 4.324, 12.614], [6.914, 8.696, 12.634], [9.415, 4.326, 12.628], [11.953, 8.677, 12.654], [4.15, 1.637, 12.615], [6.678, 6.013, 12.66], [9.177, 1.637, 12.64], [11.727, 5.985, 12.616], [15.132, 8.74, 13.045], [12.614, 4.356, 13.074], [10.084, 8.749, 13.073], [7.556, 4.358, 13.052], [17.942, 9.263, 15.463], [15.233, 8.608, 15.752], [12.516, 7.955, 15.206], [19.88, 7.267, 15.574], [17.158, 6.582, 15.265], [18.743, 11.977, 15.577], [16.038, 11.301, 15.326], [13.326, 10.625, 15.43], [20.666, 9.951, 15.632], [14.448, 5.938, 15.468], [16.795, 14.009, 15.629], [24.174, 13.309, 15.555], [21.452, 12.63, 15.614], [19.495, 8.837, 17.964], [16.813, 8.143, 17.963], [14.045, 7.472, 17.962], [11.356, 6.834, 17.941], [18.72, 6.138, 17.92], [20.282, 11.52, 17.993], [17.55, 10.838, 17.898], [14.855, 10.206, 17.963], [22.25, 9.493, 17.9], [21.057, 14.233, 17.905], [18.355, 13.535, 17.963], [15.628, 12.861, 17.941], [23.0, 12.178, 17.949], [21.057, 8.384, 20.349], [18.341, 7.712, 20.349], [15.625, 7.04, 20.349], [12.91, 6.368, 20.349], [10.194, 5.696, 20.349], [21.833, 11.071, 20.349], [19.117, 10.399, 20.349], [16.401, 9.728, 20.349], [13.686, 9.056, 20.349], [22.608, 13.759, 20.349], [19.893, 13.087, 20.349], [17.177, 12.415, 20.349], [14.462, 11.743, 20.349], [17.953, 9.28, 22.702], [15.238, 8.608, 22.702], [12.522, 7.936, 22.702], [19.893, 7.264, 22.702], [17.177, 6.592, 22.702], [18.729, 11.967, 22.702], [16.013, 11.295, 22.702], [13.298, 10.623, 22.702], [20.669, 9.951, 22.702], [14.462, 5.92, 22.702], [16.789, 13.983, 22.702], [24.16, 13.311, 22.702], [21.445, 12.639, 22.702]]}, "run_times": ["search of a film's placings with PET-MAD (132 atoms): 71 s on 16 vCPUs (AMD EPYC).", "r²SCAN+rVV10 relaxation of a slab, 5 runs (52 to 132 atoms): 66 to 1,336 s each on 16 vCPUs (AMD EPYC, Intel Xeon).", "r²SCAN+rVV10 levels of a slab (132 atoms): 119 s on 16 vCPUs (AMD EPYC)."]}